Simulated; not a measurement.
{"formula": "CsAuAmSe3", "space_group": "Cmcm", "property": "Bader charges", "method": {"name": "r²SCAN+rVV10, with Bader's analysis of the density", "program": "our DFT code", "known_error": "In our tests on over 100 crystals, our DFT code's and VASP's mean charges of an element differed by 0.01 e in the median, and by about 0.3 e at most, in perchlorates, where our DFT code's match a calculation with all the electrons."}, "notes": ["Sites are numbered by element in the order of the structure's list, and are given only where an element's atoms differ by 0.05 e or more.", "A Bader charge is not an oxidation state: in a salt it's usually smaller, and in an alloy it also counts how the atoms share the space.", "Our own script averages the atoms' charges, and gives any maximum of the density on a bond between two like atoms of a non-metal or metalloid to those atoms.", "Electrons between the atoms, as in an electride, count as an atom's unless the density has a maximum there.", "The values leave out spin–orbit coupling.", "The remaining notes are on the crystal's structure and ground state.", "Nearly all the compounds of Am from which the hull is built are copies of like elements' compounds, so a missing competing phase is likelier than usual.", "A partly filled 5f shell has several states in r²SCAN, and a calculation can end in one that is up to 0.1 eV per atom above the lowest, with another gap and another ranking of the magnetic orders. In our tests against measurement, r²SCAN bound trivalent americium too weakly, by about 0.8 eV for each Am atom, and tetravalent by 0.4. So it can make americium divalent where it really isn't.", "The ground state's moments on americium are the spins alone, without the orbital moments that spin–orbit coupling brings. In trivalent americium, the usual kind, the orbital moment cancels the spin, so americium may really have no moment.", "r²SCAN puts the filled 5f levels of americium too high and the empty ones too low, which can close a gap.", "r²SCAN+rVV10 can give a metal moments that are too large, or that the real one lacks, and can choose the wrong order."], "caution": "The crystal's structure or ground state is in some doubt; see the notes after the results.", "structure": {"cell": {"a": 4.206, "b": 15.74, "c": 10.769}, "sites": [["Cs", "4c", 0, 0.2555, 0.25], ["Au", "4c", 0, 0.5483, 0.25], ["Am", "4a", 0, 0, 0], ["Se", "4c", 0, 0.9411, 0.25], ["Se", "8f", 0, 0.3777, 0.5418]], "relaxed_in": "r²SCAN+rVV10", "starting_structure": "a guess, made by putting other elements into another crystal's structure, with its cell estimated from like compounds, by learned potentials and a fit to DFT's volumes"}, "values": {"mean_charges_e": {"Cs": 0.8, "Au": -0.12, "Am": 1.64, "Se": -0.77}, "charges_of_unlike_sites_e": {"Se1": -0.73, "Se2": -0.8}, "mean_basin_volumes_Å3": {"Cs": 36.4, "Au": 24.0, "Am": 19.8, "Se": 32.7}}, "ground_state": {"method": "r²SCAN+rVV10", "program": "our DFT code", "energy_above_hull_meV_per_atom": 35, "magnetic_order": "antiferromagnetic", "kind_of_order_is_decided_in_this_method": false}, "notes_on_the_results": {"notes": ["The remaining notes are on the crystal's structure and ground state.", "The magnetic order is undecided, since the lowest states are too close to rank with confidence."]}, "run_times": {"this_property": ["Our DFT code, r²SCAN+rVV10 single point with Bader charges (24 atoms, 144 k-points, spin-polarised): 5.0 min on 16 vCPUs (Intel Xeon)."]}}